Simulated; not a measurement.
{"formula": "Mg2Ga3CrS8", "space_group": "R-3m", "property": "relaxed structure and formation energy", "method": {"name": "r²SCAN", "program": "dft", "known_error": "On compounds other than oxides and halides in our tests, it missed measured formation enthalpies by 0.06 eV per atom and volumes by 1.6% on average. Its competing phases and elements may have used any of our builds. Put on one zero, their energies agreed within 0.13 meV per atom in nine of ten, but about one magnetic run in fifty ended in another state."}, "notes": ["A learned potential took the relaxation's first steps, and DFT finished it. No distortion of lower symmetry was looked for, except any that an order of spins or orbitals brings, so the crystal may be unstable against one.", "The hull is built from a list of measured and predicted phases of these elements, in the same method. Most of those were relaxed by a learned potential and then loosely by DFT, which in a few left the potential's cell as it was.", "In our tests the cohesive energies of 22 transition metals missed by 0.4 eV per atom on average, and a compound carries its elements' errors in proportion.", "A label such as S1 counts that element's sites, in the structure's order.", "Our list of phases has no other structure of this formula, so none was compared.", "The relaxed crystal is itself among the listed phases, one from the Materials Project.", "Its gap is called direct or indirect in the zone of the magnetic cell, which is twice as large as the crystal's primitive cell and folds its bands.", "r²SCAN can choose the wrong magnetic order, or give one to a crystal that really has none."], "caution": "Some of these results are doubtful; see the notes after them.", "values": {"formation_energy_eV_per_atom": -1.031, "energy_above_hull_meV_per_atom": 93, "cohesive_energy_eV_per_atom": 3.82, "band_gap_eV": 1.7, "gap_is_direct": false, "least_direct_gap_eV": 1.73, "density_g_per_cm3": 3.47, "volume_Å3_per_atom": 19.34, "magnetic_order": "antiferromagnetic", "kind_of_order_is_decided_in_this_method": true, "net_moment_μB_per_formula_unit": 0.0, "dimensions_of_bonding": 3, "is_polar": false, "nearest_neighbours_Å": {"Mg–S": 2.42, "Cr–S": 2.43, "Ga–S": 2.46}, "neighbours": {"Mg": "4 S (1 at 2.42 and 3 at 2.43 Å) [MgS₄ tetrahedron]", "Ga": "6 S (2 at 2.46 and 4 at 2.47 Å) [GaS₆ octahedron, angles 83 to 97°]", "Cr": "6 S at 2.43 Å [CrS₆ octahedron, angles 85 to 95°]", "S1": "1 Mg at 2.42 Å and 3 Ga at 2.46 Å", "S2": "1 Mg at 2.43 Å, 1 Cr at 2.43 Å and 2 Ga at 2.47 Å"}, "shortest_distances_of_other_pairs_Å": {"Ga–Ga": 3.63, "Ga–Cr": 3.63}, "lowest_mixture_of_other_formulas": [{"formula": "MgGa2S4", "space_group": "C2/c", "share_of_atoms": 0.75, "formation_energy_eV_per_atom": -1.083, "structure_is_from": "the Materials Project"}, {"formula": "MgCr2S4", "space_group": "Fd-3m", "share_of_atoms": 0.25, "formation_energy_eV_per_atom": -1.248, "structure_is_from": "the Materials Project"}], "energy_above_that_mixture_meV_per_atom": 93}, "structure": {"cell": {"a": 7.255, "c": 17.819}, "sites": [["Mg", "6c", 0, 0, 0.3744], ["Ga", "9d", 0.5, 0, 0.5], ["Cr", "3a", 0, 0, 0], ["S", "6c", 0, 0, 0.2387], ["S", "18h", 0.1506, 0.8494, 0.0856]], "relaxed_in": "r²SCAN", "before_relaxation": {"source": "a calculated one from the Alexandria database", "space_group": "R-3m", "cell": {"a": 7.302, "c": 17.937}, "sites": [["Mg", "6c", 0, 0, 0.3745], ["Ga", "9d", 0.5, 0, 0.5], ["Cr", "3a", 0, 0, 0], ["S", "6c", 0, 0, 0.2387], ["S", "18h", 0.1497, 0.8503, 0.0848]]}}, "notes_on_the_results": {"notes": ["Through its 4 S, Mg shares corners with 9 Ga and 3 Cr. Through its 6 S, Ga shares edges with 4 Ga and 2 Cr, and corners with 6 Mg. Through its 6 S, Cr shares edges with 6 Ga, and corners with 6 Mg.", "The formation energy is relative to hcp Mg, α-Ga, antiferromagnetic bcc Cr and orthorhombic S₈.", "Without a U, the gap in r²SCAN of a compound with moments on an open d shell can be several times too narrow."]}, "run_times": {"relaxation_and_ground_state": ["The learned potential PET-OMat, first guess at the structure, which DFT may not use (14 atoms): 8 s on 4 vCPUs (Intel Xeon).", "r²SCAN single point, 6 runs: from 7 s (14 atoms, 50 k-points, light settings) to 17 s (14 atoms, 5×5×5 k-mesh, spin-polarised) on 4 vCPUs (AMD EPYC), summing to 69 s.", "r²SCAN single point, 4 runs (spin-polarised): from 7 s (14 atoms, 196 k-points) to 13 s (28 atoms, 98 k-points) on 16 vCPUs (AMD EPYC), summing to 38 s.", "r²SCAN relaxation (14 atoms, 50 k-points, spin-polarised, 5 steps): 9 s on 16 vCPUs (AMD EPYC).", "r²SCAN single point with band energies, 3 runs (28 atoms, 98 k-points, spin-polarised): from 12 s (bands at 11 k-points) to 24 s (bands at 27 k-points) on 16 vCPUs (AMD EPYC), summing to 54 s.", "Together these used 32 vCPU-minutes."]}}